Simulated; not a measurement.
{"formula": "Ti3Pd4In", "space_group": "Pmma", "property": "electric field gradients and quadrupole couplings", "method": {"name": "r²SCAN", "program": "our DFT code", "known_error": "In our tests on 74 crystals, none a known magnet or with a U, 83 quadrupole couplings lay typically 10% from the measured ones, but small ones can be far off, and in four salts with nearly degenerate d orbitals Fe's Mössbauer splittings were mostly 1.6 to 3 times too large."}, "notes": ["The gradients are for atoms at rest. Vzz is the tensor's principal value of largest size. A coupling is the size of eQVzz/h, for the isotope's tabulated quadrupole moment Q (Stone, IAEA, INDC(NDS)-0833, 2021). A site's number counts its element's sites in the structure's order.", "Spin–orbit coupling is left out, which can move the gradients at and beside In. In our tests it moved some heavy elements' by next to nothing, and Bi's in Bi₂Se₃ by over half.", "The gradients are those of the magnetic state, whose order, uneven filling of the orbitals or slight distortion can give a site a gradient or an asymmetry that the structure's symmetry forbids. Where it makes a site's atoms differ, the largest is given. An NQR line leaves out the hyperfine field of that order, which would split it.", "The remaining notes are on the crystal's structure and ground state.", "r²SCAN can give a metal moments that are too large, or that the real one lacks, and can choose the wrong order."], "caution": "Some of these results are doubtful; see the notes after them.", "structure": {"cell": {"a": 9.237, "b": 5.81, "c": 4.771}, "sites": [["Ti", "2a", 0, 0, 0], ["Ti", "2e", 0.25, 0, 0.3985], ["Ti", "2f", 0.25, 0.5, 0.4107], ["Pd", "4h", 0, 0.2429, 0.5], ["Pd", "4k", 0.25, 0.2423, 0.8845], ["In", "2b", 0, 0.5, 0]], "relaxed_in": "r²SCAN", "starting_structure": "a calculated one from the Alexandria database"}, "values": {"sites": {"Ti1": {"Vzz_1e21_V_per_m2": -2.22, "asymmetry": 0.59, "isotope": "49Ti", "quadrupole_coupling_size_MHz": 13.2, "highest_NQR_line_MHz": 2.73}, "Ti2": {"Vzz_1e21_V_per_m2": 0.22, "asymmetry": 0.84, "isotope": "49Ti", "quadrupole_coupling_size_MHz": 1.33, "highest_NQR_line_MHz": 0.262}, "Ti3": {"Vzz_1e21_V_per_m2": -2.45, "asymmetry": 0.45, "isotope": "49Ti", "quadrupole_coupling_size_MHz": 14.6, "highest_NQR_line_MHz": 3.06}, "Pd1": {"Vzz_1e21_V_per_m2": 2.47, "asymmetry": 0.23, "isotope": "105Pd", "quadrupole_coupling_size_MHz": 39.5, "highest_NQR_line_MHz": 11.7}, "Pd2": {"Vzz_1e21_V_per_m2": 1.98, "asymmetry": 0.38, "isotope": "105Pd", "quadrupole_coupling_size_MHz": 31.7, "highest_NQR_line_MHz": 9.25}, "In": {"Vzz_1e21_V_per_m2": 2.25, "asymmetry": 0.68, "Vzz_axis": "at 37° to its shortest bond (to Pd)", "isotope": "115In", "quadrupole_coupling_size_MHz": 42.1, "highest_NQR_line_MHz": 6.74}}}, "ground_state": {"method": "r²SCAN", "program": "our DFT code", "energy_above_hull_meV_per_atom": 38, "magnetic_order": "ferromagnetic", "kind_of_order_is_decided_in_this_method": false}, "notes_on_the_results": {"notes": ["By Löwdin's projections, In's p orbital along the axis of Vzz holds 0.89 electrons, and the two across it 0.91 each on average. These counts move charge from anions to cations, so they compare only between sites with like neighbours, and to about 0.03 electron. In our tests an imbalance of under 0.2 electron followed the gradient poorly.", "The gradient at Pd1 and Pd2 is what is left of large parts that cancel. In our repeats of gradients over 0.3 × 10²¹ V/m² that passed our other checks, our DFT code's and VASP's sizes differed by over a quarter at 3 of 36 sites of Pd and 12 of 55 of Pt.", "At Ti1, Ti2, Ti3, Pd1 and Pd2, a coarser mesh of k-points may change the gradient by up to a quarter, or by 0.04 × 10²¹ V/m² where it is small.", "Where the asymmetry is near 1, Vzz's sign and axis say little.", "The remaining notes are on the crystal's structure and ground state.", "The magnetic order is undecided, since the lowest states are too close to rank with confidence."]}, "run_times": {"this_property": ["Our DFT code, r²SCAN single point with electric field gradients, 2 runs (16 atoms, spin-polarised): 57 s (336 k-points) and 88 s (720 k-points) on 16 vCPUs (AMD EPYC).", "Our DFT code, r²SCAN single point (16 atoms, 384 k-points, spin-polarised): 67 s on 16 vCPUs (AMD EPYC).", "Together these used 57 vCPU-minutes."]}}